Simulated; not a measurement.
{"material": "amorphous SiO₂/largely crystalline HfO₂ with an oxide layer of 50% Ac and 50% P", "family": "dipole layers between amorphous silica and largely crystalline hafnia", "design": {"dopant": "P", "codopant": "Ac", "share": 50}, "added_cations_1e14_per_cm2": {"Ac": 3.63, "P": 3.63}, "method": "Learned potentials made this structure. NEP89 quenched the two films, and PET-MAD relaxed them, and then, with every mass set to 25 u, melted the middle of the stack at 5000 K, held it at 3200 K for 4.5 ps, cooled it to 1400 K in 9 ps and then to 100 K, and relaxed it. r²SCAN at 500 eV (PAW, Γ point, dipole correction) then relaxed it for up to 12 steps, towards 0.12 eV/Å. Atoms tagged 0 stayed where the potentials put them, and those tagged 2 moved as one body. The undoped stacks' and crystalline oxides' values were calculated beforehand in the DFT code, with the same PAW files. A threshold shift is the vacuum step of a blank, which is the same stack with a layer of HfO₂, less this stack's. In trials with P alone, no chain of bonds joined the silica to the hafnia in 3 of 16 cells. The shift of such a cell is that of two separate faces with the oxide between them, and not of a bonded gate stack.", "check_against_measurements": "This method missed its check: for six elements, differences between mean shifts were 0.32 V off, where 0.25 was allowed and predicting no change gives 0.44. That supports a large change's direction, and not its size. The other quantities are unchecked. No measured shift was compared for Ac. No measured shift was compared for P.", "limits": "There is no silicon channel, gate metal or fixed charge, and the layer was put at the interface by hand. The potentials have no explicit long-range electrostatics. PET-MAD's energies favour large dipoles more than r²SCAN's do, so it probably exaggerates differences between layers. The slab's free faces can set its gap. The melt's height is fixed by an assumed volume for each oxide, which the added thickness mostly repeats.", "note": "This is one small glass. Its step scatters from glass to glass by 0.6 to 1.2 V, depending on the layer, so only the mean of many is a prediction. A state's shares are as the DFT code divides it among the atoms, and another division would give other shares.", "zero_of_the_shifts": "The blank only adds HfO₂ to HfO₂, which should shift nothing, yet its vacuum step lies 0.26 ± 0.05 V from that of the stack with no layer, for an unknown cause. So the zero of these shifts is unsure by about that much, and those from the blank were mostly more negative than the measured ones.", "threshold_shift_of_all_cells_V": {"mean": -0.328, "standard_error": 0.091, "cells": 127, "mean_from_the_stack_with_no_layer": -0.067}, "r2SCAN": {"vacuum_step_hafnia_less_silica_eV": -0.081, "slab_gap_eV": 3.865, "highest_filled_state_shares": {"O": 0.91, "Si": 0.0, "Hf": 0.02, "P": 0.01, "Ac": 0.07}, "lowest_empty_state_shares": {"O": 0.7, "Si": 0.28, "Hf": 0.0, "P": 0.0, "Ac": 0.01}, "threshold_shift_V": -0.935, "largest_force_left_eV_per_angstrom": 0.977, "dopants": {"Ac": {"effective_coordination_number": 5.87, "oxygen_bond_angstrom": 2.528, "share_of_its_oxygens_on_Si": 0.1, "share_of_its_oxygens_on_Hf": 0.6}, "P": {"effective_coordination_number": 3.93, "oxygen_bond_angstrom": 1.542, "share_of_its_oxygens_on_Si": 0.0, "share_of_its_oxygens_on_Hf": 0.53}}, "Si_O_Si_bridges": 47, "oxygens_on_one_Si": 2, "O_O_bonds": 0}, "structure_from_the_learned_potentials": {"cell_angstrom": [10.5, 10.5, 30.0], "elements": "O Si O O O Si Si Si Si O O Si O O O O Si O O O O O O Si O Si O O O O O Si O O O O Si O O Si O O Si O Si Si O O O Si Si Si Si O Si Si O Si O O O Si Si O O O O O O O O O O Hf O O O Hf Hf Hf O O O Hf O O O O Hf Hf Hf Hf O Hf Hf O O O O O Hf Hf O O O Hf Hf Hf O O O O O O O Hf O O O O O O O Hf O O Hf Hf Hf O O Hf O O O O Hf O O O O O O Hf O O O P O Ac O Ac P O O O P O Ac Ac O O O O O O P O", "tags": "100111011111110000011000110101110111101010111000010100011101000001110001222211122121211111112122112221212221222211121112211212122111221122112212111111111111111111111111", "positions_angstrom": [[4.592, 0.235, 11.586], [4.524, 10.298, 5.734], [1.972, 4.996, 6.28], [3.178, 0.176, 9.506], [10.044, 2.711, 11.81], [0.971, 2.234, 12.552], [3.104, 3.962, 6.851], [9.619, 6.593, 11.913], [5.407, 9.325, 11.224], [0.824, 8.497, 10.33], [8.214, 6.229, 12.638], [0.494, 9.083, 11.85], [2.007, 1.371, 11.608], [7.782, 2.897, 10.195], [4.598, 0.019, 7.372], [3.506, 0.895, 5.071], [0.924, 6.164, 6.746], [7.426, 4.479, 6.128], [9.435, 8.549, 8.444], [9.549, 6.642, 10.303], [7.025, 9.378, 11.606], [1.912, 10.171, 6.676], [0.801, 6.593, 8.315], [9.848, 1.529, 6.079], [1.702, 9.177, 12.843], [7.059, 5.212, 12.126], [3.828, 8.836, 5.51], [7.841, 1.219, 12.087], [4.62, 3.964, 6.184], [1.784, 3.611, 12.958], [1.961, 4.56, 10.559], [10.444, 7.58, 9.288], [3.237, 8.404, 8.029], [8.266, 0.743, 17.686], [5.627, 5.622, 12.724], [4.337, 5.447, 10.522], [3.416, 1.143, 10.785], [7.57, 10.186, 7.328], [7.703, 3.782, 12.638], [2.565, 8.672, 6.554], [9.95, 8.005, 12.561], [9.697, 3.078, 6.485], [8.412, 2.648, 11.666], [4.736, 7.928, 11.807], [4.405, 6.33, 11.89], [2.15, 1.126, 5.954], [9.974, 0.565, 7.392], [9.91, 5.659, 6.362], [6.497, 2.114, 6.715], [3.424, 4.243, 9.887], [7.138, 0.727, 6.144], [8.283, 10.408, 11.255], [8.919, 4.444, 6.833], [8.658, 4.427, 8.452], [4.135, 9.626, 8.657], [7.359, 4.22, 9.356], [5.338, 9.143, 9.606], [1.77, 4.968, 12.106], [6.092, 4.233, 8.33], [9.832, 10.236, 11.743], [2.488, 2.455, 6.85], [8.942, 10.105, 8.21], [6.124, 3.7, 6.786], [1.508, 7.546, 6.072], [8.492, 1.073, 5.299], [7.056, 5.308, 10.515], [8.458, 0.136, 9.669], [9.937, 6.772, 14.958], [3.309, 4.565, 8.316], [6.03, 0.002, 5.198], [0.724, 1.404, 5.222], [3.861, 2.694, 10.319], [3.626, 2.709, 23.111], [5.376, 3.826, 23.392], [0.129, 5.236, 22.91], [5.369, 5.197, 24.861], [2.231, 6.44, 20.284], [7.23, 0.52, 20.826], [6.962, 5.113, 20.673], [7.129, 1.243, 24.502], [7.126, 10.486, 22.92], [9.191, 1.345, 20.701], [1.875, 10.446, 24.874], [5.348, 2.504, 18.973], [7.123, 7.96, 23.103], [7.377, 5.735, 15.675], [5.16, 1.195, 20.575], [0.077, 9.558, 15.496], [1.654, 8.146, 19.337], [3.542, 0.022, 20.732], [8.837, 8.498, 19.367], [0.97, 0.786, 15.738], [3.614, 5.237, 22.91], [0.362, 5.419, 20.818], [8.879, 3.824, 23.395], [8.872, 5.199, 24.862], [1.922, 1.176, 20.603], [3.941, 3.886, 19.075], [8.881, 10.447, 24.872], [5.376, 10.447, 24.875], [5.373, 9.077, 23.402], [3.608, 4.949, 20.683], [3.623, 10.485, 22.918], [5.919, 8.225, 15.282], [0.128, 2.71, 23.113], [3.619, 6.488, 24.496], [1.876, 3.827, 23.399], [0.261, 0.171, 20.882], [0.128, 10.487, 22.914], [0.122, 7.961, 23.106], [5.38, 2.39, 24.922], [1.868, 7.64, 24.925], [8.96, 4.52, 20.978], [5.406, 3.939, 21.285], [7.152, 2.3, 19.82], [3.627, 1.24, 24.502], [5.363, 9.29, 21.363], [10.277, 7.179, 20.059], [3.757, 0.807, 18.486], [1.879, 2.389, 24.929], [5.374, 7.637, 24.924], [7.027, 9.572, 19.424], [0.586, 1.619, 13.969], [7.121, 6.49, 24.491], [7.462, 6.937, 19.753], [7.119, 5.236, 22.906], [5.561, 8.114, 19.782], [8.874, 9.078, 23.398], [0.128, 1.238, 24.502], [1.79, 9.148, 21.232], [0.085, 9.577, 19.17], [7.399, 6.126, 17.535], [7.13, 2.711, 23.108], [8.869, 7.64, 24.923], [8.382, 7.94, 17.449], [5.164, 6.363, 20.617], [1.872, 9.078, 23.399], [3.622, 7.96, 23.112], [3.649, 7.422, 16.046], [1.836, 4.084, 21.317], [1.873, 5.198, 24.872], [8.877, 2.39, 24.929], [8.848, 9.374, 21.276], [0.122, 6.492, 24.496], [0.296, 5.578, 12.391], [6.037, 1.822, 17.174], [3.01, 0.669, 16.032], [7.429, 1.393, 16.574], [3.662, 8.789, 19.504], [8.342, 8.628, 15.134], [7.349, 0.467, 15.379], [9.27, 4.536, 14.98], [3.378, 10.404, 17.314], [2.926, 6.05, 12.602], [5.59, 7.368, 17.654], [9.379, 5.347, 17.511], [4.943, 8.079, 16.399], [6.782, 4.562, 18.715], [9.314, 2.722, 18.689], [1.506, 7.721, 14.884], [2.184, 9.474, 17.561], [0.715, 4.655, 18.877], [1.003, 6.907, 17.673], [8.144, 2.752, 16.246], [0.343, 1.875, 17.099], [4.683, 9.56, 16.977], [0.465, 5.465, 17.58], [0.961, 4.807, 16.312]]}, "structure_after_r2SCAN": {"cell_angstrom": [10.5, 10.5, 30.0], "elements": "O Si O O O Si Si Si Si O O Si O O O O Si O O O O O O Si O Si O O O O O Si O O O O Si O O Si O O Si O Si Si O O O Si Si Si Si O Si Si O Si O O O Si Si O O O O O O O O O O Hf O O O Hf Hf Hf O O O Hf O O O O Hf Hf Hf Hf O Hf Hf O O O O O Hf Hf O O O Hf Hf Hf O O O O O O O Hf O O O O O O O Hf O O Hf Hf Hf O O Hf O O O O Hf O O O O O O Hf O O O P O Ac O Ac P O O O P O Ac Ac O O O O O O P O", "tags": "100111011111110000011000110101110111101010111000010100011101000001110001222211122121211111112122112221212221222211121112211212122111221122112212111111111111111111111111", "positions_angstrom": [[4.539, 0.148, 11.568], [4.524, 10.298, 5.734], [1.972, 4.996, 6.28], [3.175, 0.172, 9.441], [10.012, 2.517, 11.665], [0.929, 2.043, 12.418], [3.104, 3.962, 6.851], [9.688, 6.449, 11.92], [5.33, 9.223, 11.228], [0.876, 8.489, 10.392], [8.221, 6.259, 12.606], [0.537, 8.979, 11.982], [1.986, 1.315, 11.431], [7.724, 2.819, 10.094], [4.598, 0.019, 7.372], [3.506, 0.895, 5.071], [0.924, 6.164, 6.746], [7.426, 4.479, 6.128], [9.435, 8.549, 8.444], [9.536, 6.715, 10.328], [6.93, 9.268, 11.553], [1.912, 10.171, 6.676], [0.801, 6.593, 8.315], [9.848, 1.529, 6.079], [1.657, 9.472, 12.979], [7.097, 5.187, 12.133], [3.828, 8.836, 5.51], [7.79, 1.142, 12.02], [4.62, 3.964, 6.184], [1.716, 3.414, 12.923], [1.991, 4.354, 10.494], [10.471, 7.612, 9.325], [3.237, 8.404, 8.029], [8.237, -0.592, 16.924], [5.631, 5.542, 12.696], [4.351, 5.356, 10.504], [3.435, 1.089, 10.737], [7.57, 10.186, 7.328], [7.761, 3.729, 12.52], [2.565, 8.672, 6.554], [10.406, 7.628, 12.716], [9.697, 3.078, 6.485], [8.378, 2.541, 11.542], [4.633, 7.824, 11.791], [4.374, 6.21, 11.883], [2.15, 1.126, 5.954], [9.974, 0.565, 7.392], [9.91, 5.659, 6.362], [6.497, 2.114, 6.715], [3.474, 4.146, 9.86], [7.138, 0.727, 6.144], [8.203, 10.266, 11.278], [8.919, 4.444, 6.833], [8.658, 4.427, 8.452], [4.135, 9.626, 8.657], [7.355, 4.204, 9.349], [5.291, 9.068, 9.602], [1.716, 4.747, 12.022], [6.092, 4.233, 8.33], [9.634, 9.842, 11.874], [2.488, 2.455, 6.85], [8.942, 10.105, 8.21], [6.124, 3.7, 6.786], [1.508, 7.546, 6.072], [8.492, 1.073, 5.299], [7.087, 5.279, 10.513], [8.497, 0.087, 9.7], [10.074, 5.88, 14.864], [3.309, 4.565, 8.316], [6.03, 0.002, 5.198], [0.724, 1.404, 5.222], [3.958, 2.615, 10.272], [3.861, 1.446, 23.02], [5.611, 2.563, 23.301], [0.364, 3.973, 22.819], [5.604, 3.934, 24.77], [2.467, 5.089, 20.143], [7.37, -0.779, 20.654], [7.207, 3.846, 20.562], [7.364, -0.02, 24.41], [7.362, 9.224, 22.828], [9.337, 0.065, 20.436], [2.11, 9.184, 24.782], [5.365, 1.007, 18.629], [7.358, 6.697, 23.011], [7.498, 4.606, 15.592], [5.266, -0.106, 20.406], [0.206, 8.774, 15.332], [1.878, 6.824, 19.302], [3.706, -1.283, 20.709], [9.082, 7.165, 19.36], [1.176, -0.066, 15.144], [3.849, 3.974, 22.819], [0.579, 4.035, 20.692], [9.115, 2.562, 23.304], [9.108, 3.937, 24.771], [2.12, -0.126, 20.531], [4.254, 2.582, 18.95], [9.116, 9.184, 24.78], [5.612, 9.185, 24.784], [5.609, 7.815, 23.311], [3.872, 3.625, 20.573], [3.858, 9.222, 22.827], [6.13, 7.074, 15.22], [0.364, 1.447, 23.021], [3.855, 5.225, 24.404], [2.112, 2.564, 23.307], [0.414, -1.071, 20.783], [0.363, 9.225, 22.823], [0.357, 6.699, 23.014], [5.615, 1.127, 24.83], [2.104, 6.377, 24.834], [9.182, 3.17, 20.922], [5.678, 2.682, 21.222], [7.219, 0.74, 19.306], [3.863, -0.022, 24.41], [5.654, 8.034, 21.261], [10.514, 5.847, 20.056], [3.776, -0.43, 18.216], [2.114, 1.127, 24.838], [5.609, 6.375, 24.832], [7.28, 8.297, 19.269], [0.507, 1.324, 13.764], [7.356, 5.228, 24.4], [7.671, 5.706, 19.764], [7.354, 3.973, 22.815], [5.774, 6.844, 19.677], [9.109, 7.815, 23.307], [0.363, -0.024, 24.411], [1.983, 7.864, 21.168], [0.305, 8.267, 19.119], [7.639, 4.928, 17.428], [7.365, 1.448, 23.017], [9.105, 6.377, 24.831], [8.653, 6.701, 17.445], [5.359, 5.075, 20.448], [2.107, 7.815, 23.308], [3.857, 6.698, 23.02], [3.872, 6.146, 15.884], [2.093, 2.776, 21.224], [2.108, 3.935, 24.781], [9.113, 1.128, 24.837], [9.062, 8.123, 21.203], [0.357, 5.229, 24.404], [0.176, 5.2, 12.13], [6.037, 0.709, 16.736], [3.028, -0.807, 15.776], [7.389, 0.356, 16.009], [3.873, 7.53, 19.459], [8.467, 7.876, 15.258], [7.191, -0.374, 14.686], [9.477, 3.586, 14.788], [3.44, 9.071, 17.116], [2.86, 5.855, 12.547], [5.794, 6.139, 17.566], [9.598, 4.104, 17.315], [5.135, 6.826, 16.297], [7.256, 3.326, 18.637], [9.335, 1.404, 18.263], [1.599, 6.833, 15.105], [2.36, 8.053, 17.467], [0.867, 3.342, 18.711], [1.179, 5.659, 17.632], [8.198, 1.676, 15.911], [0.594, 0.815, 16.658], [4.807, 8.298, 16.888], [0.674, 4.21, 17.437], [1.212, 3.693, 16.133]]}, "run_times": ["melt and quench of 2 cells with the learned potential PET-MAD, 64 runs (168 atoms): 2,144 to 7,727 s each on 4 vCPUs (AMD EPYC, Intel Xeon).", "r²SCAN relaxation, 127 runs (168 atoms): 392 to 2,006 s each on 16 vCPUs (AMD EPYC, Intel Xeon).", "HSE06 single point, 4 runs (168 atoms): 931 to 1,715 s each on 16 vCPUs (AMD EPYC, Intel Xeon)."]}